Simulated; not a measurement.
{"formula": "CePt5", "space_group": "P6/mmm", "property": "orbital make-up of the electronic states", "method": {"name": "r²SCAN, with Löwdin's projections of the states", "program": "our DFT code", "known_error": "In our tests on 61 crystals, our DFT code and VASP agreed within 0.05 eV on a centre and 1 point on a share nine times in ten, but another choice of orbitals often changes a share by 10 to 60% of itself, and typically moves a centre by 0.1 eV, or by 0.3 for an early metal's d and 0.7 for a metal's p."}, "notes": ["Our DFT code projects the states on free atoms' orbitals, made orthogonal by Löwdin's method, and our own script averages over energy, so counts and shares are approximate.", "A shell's centre is the mean energy of the middle 80% of its filled states, over all its element's atoms, and its marks are the means around their 10% and 90% points. Its count includes its share of the bonds, so a formally empty shell has one too.", "Energies are from the Fermi level, and states are counted down to −12 eV, or −17 for Ce 5d. A shell may have gaps between its marks, so its centre is a mean and needn't be a level. Weight in a distant band can pull a mark far out, and the centre too.", "Densities of states are of both spins, and are converged to about 5%, except beside narrow peaks and in dips. Those at the Fermi level are averaged over about 0.1 eV, so beside a steep edge they take in its tail.", "The rest of the states lies in shells that aren't named, such as most elements' outer s, or in no orbital, as between the atoms. Most metals' empty p shells aren't projected on, so their neighbours' counts and shares take in part of that weight.", "The d shell of Ce is wide enough to take in part of the neighbours' states, so its weight in the filled states and at the Fermi level can be too high.", "These states are calculated without spin–orbit coupling, which would split Ce 4f and Pt 5d.", "The remaining notes are on the crystal's structure and ground state.", "r²SCAN leaves the 4f electron of trivalent Ce at the Fermi level, which can make an insulator a metal. A partly filled 4f shell has several states in r²SCAN, and a calculation can end in one that is up to 0.1 eV per atom above the lowest.", "r²SCAN can give a metal moments that are too large, or that the real one lacks, and can choose the wrong order."], "caution": "The crystal's structure or ground state is in some doubt; see the notes after the results.", "structure": {"cell": {"a": 5.383, "c": 4.409}, "sites": [["Ce", "1a", 0, 0, 0], ["Pt", "2c", "1/3", "2/3", 0], ["Pt", "3g", 0.5, 0, 0.5]], "relaxed_in": "r²SCAN", "starting_structure": "a measured one from the Crystallography Open Database"}, "values": {"filled_shells": {"Ce 5d": {"electrons_per_atom": 2.0, "centre_eV": -3.42, "lower_mark_eV": -6.2, "upper_mark_eV": -1.0}, "Ce 4f": {"electrons_per_atom": 1.2, "centre_eV": -0.45, "lower_mark_eV": -2.6, "upper_mark_eV": 0.0}, "Pt 5d": {"electrons_per_atom": 8.9, "centre_eV": -3.43, "lower_mark_eV": -5.9, "upper_mark_eV": -1.2}}, "states_at_the_fermi_level_per_eV_per_atom": 0.97, "mean_states_per_eV_per_atom_in_ranges_from_the_fermi_level": {"−1.5 to 0 eV": 0.98, "−0.3 to 0 eV": 1.05, "0 to 0.3 eV": 0.77, "0 to 1.5 eV": 1.18}, "shares_at_the_fermi_level_percent": {"Pt 5d": 46, "Ce 4f": 41, "Ce 5d": 4, "the rest": 8}, "states_at_the_fermi_level_per_eV_per_atom_of_its_element": {"Ce 5d": 0.22, "Ce 4f": 2.42, "Pt 5d": 0.54}}, "ground_state": {"method": "r²SCAN", "program": "our DFT code", "energy_above_hull_meV_per_atom": 0, "magnetic_order": "antiferromagnetic"}, "notes_on_the_results": {"notes": ["Within 1.5 eV of the Fermi level the density of states, per eV and atom and averaged over about 0.1 eV, is highest (3.89) at the upper end of that range. Within 1.5 eV of the Fermi level it is lowest (0.49) at −0.40 eV.", "The remaining notes are on the crystal's structure and ground state.", "Learned potentials relaxed some other structures of this formula and put them higher, and DFT didn't calculate them, so one may still be lower."]}, "run_times": {"this_property": ["Our DFT code, r²SCAN single point with density of states (12 atoms, 224 k-points, 1,260-point k-mesh for the density of states, spin-polarised): 4.0 min on 16 vCPUs (AMD EPYC)."]}}